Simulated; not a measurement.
{"formula": "Mg3WRh4", "space_group": "P4/mmm", "property": "orbital make-up of the electronic states", "method": {"name": "r²SCAN, with Löwdin's projections of the states", "program": "our DFT code", "known_error": "In our tests on 61 crystals, our DFT code and VASP agreed within 0.05 eV on a centre and 1 point on a share nine times in ten, but another choice of orbitals often changes a share by 10 to 60% of itself, and typically moves a centre by 0.1 eV, or by 0.3 for an early metal's d and 0.7 for a metal's p."}, "notes": ["Our DFT code projects the states on free atoms' orbitals, made orthogonal by Löwdin's method, and our own script averages over energy, so counts and shares are approximate.", "A shell's centre is the mean energy of the middle 80% of its filled states, over all its element's atoms, and its marks are the means around their 10% and 90% points. Its count includes its share of the bonds, so a formally empty shell has one too.", "Energies are from the Fermi level, and states are counted down to −12 eV, or −17 for W 5d. A shell may have gaps between its marks, so its centre is a mean and needn't be a level. Weight in a distant band can pull a mark far out, and the centre too.", "Densities of states are of both spins, and are converged to about 5%, except beside narrow peaks and in dips. Those at the Fermi level are averaged over about 0.1 eV, so beside a steep edge they take in its tail.", "The rest of the states lies in shells that aren't named, such as most elements' outer s, or in no orbital, as between the atoms. Most metals' empty p shells aren't projected on, so their neighbours' counts and shares take in part of that weight.", "These states are calculated without spin–orbit coupling, which would split W 5d."], "caution": "The crystal's structure or ground state is in some doubt; see the notes after the results.", "structure": {"cell": {"a": 3.009, "c": 12.941}, "sites": [["Mg", "1a", 0, 0, 0], ["Mg", "2g", 0, 0, 0.2419], ["W", "1b", 0, 0, 0.5], ["Rh", "2h", 0.5, 0.5, 0.1223], ["Rh", "2h", 0.5, 0.5, 0.3735]], "relaxed_in": "r²SCAN", "starting_structure": "a calculated one from the Alexandria database"}, "values": {"filled_shells": {"W 5d": {"electrons_per_atom": 4.8, "centre_eV": -3.21, "lower_mark_eV": -5.4, "upper_mark_eV": -0.4}, "Rh 4d": {"electrons_per_atom": 8.7, "centre_eV": -2.46, "lower_mark_eV": -4.5, "upper_mark_eV": -0.8}}, "states_at_the_fermi_level_per_eV_per_atom": 0.54, "mean_states_per_eV_per_atom_in_ranges_from_the_fermi_level": {"−1.5 to 0 eV": 0.98, "−0.3 to 0 eV": 0.6, "0 to 0.3 eV": 0.55, "0 to 1.5 eV": 0.48}, "shares_at_the_fermi_level_percent": {"Rh 4d": 52, "W 5d": 26, "the rest": 22}, "states_at_the_fermi_level_per_eV_per_atom_of_its_element": {"W 5d": 1.13, "Rh 4d": 0.56}}, "ground_state": {"method": "r²SCAN", "program": "our DFT code", "energy_above_hull_meV_per_atom": 99, "magnetic_order": "none"}, "notes_on_the_results": {"notes": ["Within 1.5 eV of the Fermi level the density of states, per eV and atom and averaged over about 0.1 eV, is highest (1.44) at −1.10 eV. Within 1.5 eV of the Fermi level it is lowest (0.29) at +0.75 eV.", "The remaining notes are on the crystal's structure and ground state.", "Another structure of this formula, one built by analogy with a form of Mg₃Rh₄As, in space group I4/mmm, lies 90 meV per atom below the crystal."]}, "run_times": {"this_property": ["Our DFT code, r²SCAN single point with density of states (8 atoms, 432 k-points, 2,420-point k-mesh for the density of states): 66 s on 4 vCPUs (Intel Xeon)."]}}